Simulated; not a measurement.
{"material": "amorphous SiO₂/largely crystalline HfO₂ with an oxide layer of 50% Ba and 50% Nd", "family": "dipole layers between amorphous silica and largely crystalline hafnia", "design": {"dopant": "Ba", "codopant": "Nd", "share": 50}, "added_cations_1e14_per_cm2": {"Ba": 3.63, "Nd": 3.63}, "method": "Learned potentials made this structure. NEP89 quenched the two films, and PET-MAD relaxed them, and then, with every mass set to 25 u, melted the middle of the stack at 5000 K, held it at 3200 K for 4.5 ps, cooled it to 1400 K in 9 ps and then to 100 K, and relaxed it. r²SCAN in our DFT code at 500 eV (PAW, Γ point, dipole correction) then relaxed it for up to 12 steps, towards 0.12 eV/Å. Atoms tagged 0 stayed where the potentials put them, and those tagged 2 moved as one body. The undoped stacks' and crystalline oxides' values were calculated beforehand in our DFT code, with the same PAW files. A threshold shift is the vacuum step of a blank, which is the same stack with a layer of HfO₂, less this stack's. The learned potential is poor for open 4f shells, so it melted La in place of Nd, and only the DFT relaxation tells the two apart. There Nd is trivalent, with its 4f electrons held in the core, so their levels are left out of the gap.", "check_against_measurements": "This method missed its check: for six elements, differences between mean shifts were 0.32 V off, where 0.25 was allowed and predicting no change gives 0.44. That supports a large change's direction, and not its size. The other quantities are unchecked. No measured shift was compared for Ba. No measured shift was compared for Nd.", "limits": "There is no silicon channel, gate metal or fixed charge, and the layer was put at the interface by hand. The potentials have no explicit long-range electrostatics. PET-MAD's energies favour large dipoles more than r²SCAN's do, so it probably exaggerates differences between layers. The slab's free faces can set its gap. The melt's height is fixed by an assumed volume for each oxide, which the added thickness mostly repeats.", "note": "This is one small glass. Its step scatters from glass to glass by 0.6 to 1.2 V, depending on the layer, so only the mean of many is a prediction. A state's shares are as our DFT code divides it among the atoms, and another division would give other shares.", "caution": "Some of these results are doubtful; see the notes after them.", "zero_of_the_shifts": "The blank only adds HfO₂ to HfO₂, which should shift nothing, yet its vacuum step lies 0.26 ± 0.05 V from that of the stack with no layer, for an unknown cause. So the zero of these shifts is unsure by about that much, and those from the blank were mostly more negative than the measured ones.", "threshold_shift_of_all_cells_V": {"mean": -1.04, "standard_error": 0.076, "cells": 128, "mean_from_the_stack_with_no_layer": -0.775}, "r2SCAN": {"vacuum_step_hafnia_less_silica_eV": 0.649, "slab_gap_eV": 3.192, "highest_filled_state_shares": {"O": 0.93, "Si": 0.0, "Hf": 0.03, "Ba": 0.02, "Nd": 0.01}, "lowest_empty_state_shares": {"O": 0.72, "Si": 0.2, "Hf": 0.0, "Ba": 0.05, "Nd": 0.02}, "threshold_shift_V": -2.426, "largest_force_left_eV_per_angstrom": 0.107, "dopants": {"Ba": {"effective_coordination_number": 5.92, "oxygen_bond_angstrom": 2.722, "share_of_its_oxygens_on_Si": 0.54, "share_of_its_oxygens_on_Hf": 0.46}, "Nd": {"effective_coordination_number": 5.91, "oxygen_bond_angstrom": 2.421, "share_of_its_oxygens_on_Si": 0.3, "share_of_its_oxygens_on_Hf": 0.8}}, "Si_O_Si_bridges": 43, "oxygens_on_one_Si": 10, "O_O_bonds": 0}, "structure_from_the_learned_potentials": {"cell_angstrom": [10.5, 10.5, 30.0], "elements": "O O Si O Si Si Si O O O O Si O O O O O O O Si O Si O Si O Si Si O O Si O Si O O O O O Si O O Si O Si Si O O Si O O O O Si Si O O O Si O Si O O O O O O O O Si O Si Si O O O O O Hf O O Hf Hf Hf O O Hf O O O O O Hf O O Hf Hf Hf Hf O O O O O Hf O Hf O O O Hf O O O O O O O Hf Hf Hf Hf Hf O Hf Hf O O O O O O Hf O O Hf O O O Hf O O Hf O O O O O Ba Nd O Nd Ba O O O O Nd O O Nd O Ba Ba", "tags": "101011100100100101101010100100100100001110111010000001001110011101100010112121111111211222211212121111211221211222221111112121111111211112211111111111111111111111", "positions_angstrom": [[2.338, 3.057, 12.042], [4.858, 1.587, 7.67], [5.139, 7.055, 9.448], [4.294, 5.002, 6.748], [8.786, 10.324, 11.426], [3.459, 1.976, 11.696], [5.927, 8.617, 16.555], [9.667, 4.363, 6.153], [8.791, 8.791, 8.296], [9.049, 1.081, 12.404], [9.619, 6.216, 7.816], [8.195, 3.984, 6.773], [4.929, 6.145, 10.796], [8.882, 0.385, 5.201], [7.023, 5.058, 6.417], [10.137, 4.485, 10.087], [2.601, 3.229, 5.937], [3.082, 0.542, 12.408], [8.122, 3.044, 11.027], [2.325, 1.642, 6.038], [2.665, 9.16, 14.124], [7.65, 1.052, 6.047], [1.946, 8.748, 11.589], [9.894, 7.629, 8.552], [4.654, 8.984, 12.188], [5.708, 5.776, 7.005], [1.197, 8.036, 6.277], [9.83, 9.205, 12.025], [0.794, 8.129, 7.874], [0.125, 5.529, 6.722], [5.897, 8.397, 9.936], [8.999, 10.402, 8.302], [2.305, 1.253, 7.641], [6.744, 5.57, 16.27], [0.942, 1.291, 5.295], [7.701, 0.554, 7.599], [5.988, 5.991, 8.593], [3.509, 1.893, 8.547], [7.236, 9.855, 11.639], [6.78, 7.334, 12.156], [3.105, 9.401, 12.615], [0.524, 9.231, 5.424], [6.104, 8.714, 11.53], [5.797, 3.386, 13.265], [7.231, 2.631, 13.497], [8.339, 3.732, 8.37], [6.441, 5.863, 11.463], [3.242, 3.494, 8.557], [4.696, 9.592, 7.113], [5.389, 7.23, 6.343], [7.774, 2.646, 5.994], [4.857, 0.524, 6.412], [4.173, 8.086, 7.021], [7.63, 5.464, 10.458], [3.883, 7.493, 8.515], [3.593, 0.827, 5.428], [8.609, 4.188, 9.947], [4.924, 2.52, 12.199], [0.431, 8.019, 11.62], [1.544, 5.079, 7.382], [6.196, 0.616, 5.514], [9.771, 3.474, 13.255], [2.01, 2.562, 18.258], [10.379, 7.548, 10.117], [0.556, 6.672, 5.656], [9.122, 0.249, 9.89], [0.485, 6.736, 12.554], [10.387, 0.167, 5.781], [2.803, 8.039, 6.16], [2.924, 4.26, 7.152], [8.594, 2.675, 12.552], [10.269, 0.291, 7.392], [3.071, 0.923, 20.245], [8.609, 0.736, 22.011], [6.164, 4.451, 22.975], [7.529, 6.533, 20.303], [1.889, 6.198, 23.952], [5.096, 6.19, 21.546], [1.776, 2.692, 15.349], [1.625, 6.241, 20.206], [6.89, 6.116, 18.356], [1.833, 9.625, 20.036], [4.832, 7.581, 15.96], [8.574, 7.992, 22.018], [9.574, 0.949, 23.73], [5.132, 2.745, 21.379], [10.076, 9.633, 19.085], [6.163, 0.951, 22.982], [8.36, 2.699, 24.076], [3.219, 7.949, 23.913], [7.052, 6.204, 22.357], [5.253, 1.531, 18.831], [0.042, 4.483, 16.3], [1.89, 9.695, 23.955], [4.112, 7.941, 22.001], [7.053, 2.7, 22.357], [1.631, 2.528, 20.211], [8.358, 6.193, 24.072], [8.636, 4.87, 18.048], [7.806, 0.508, 18.241], [7.967, 2.51, 20.537], [1.058, 0.442, 16.531], [9.576, 4.449, 23.717], [2.594, 9.56, 18.214], [4.812, 3.625, 19.047], [3.215, 0.947, 23.903], [0.138, 2.691, 23.013], [6.191, 8.226, 18.168], [7.053, 9.701, 22.36], [8.539, 4.552, 21.947], [2.633, 6.129, 22.094], [8.358, 9.695, 24.083], [0.137, 6.197, 23.016], [0.137, 9.695, 23.025], [6.162, 7.951, 22.984], [0.85, 4.444, 24.789], [4.148, 4.475, 22.113], [4.093, 0.955, 22.01], [6.105, 10.234, 18.964], [9.076, 4.178, 19.917], [4.706, 5.209, 16.156], [10.079, 6.122, 19.663], [9.575, 7.949, 23.725], [9.172, 7.946, 20.032], [3.217, 4.451, 23.901], [0.648, 8.013, 20.717], [4.857, 5.644, 18.139], [2.735, 9.7, 22.095], [3.266, 4.355, 20.169], [2.909, 5.784, 15.449], [10.244, 6.126, 17.496], [5.199, 9.759, 21.18], [0.849, 0.949, 24.799], [0.4, 2.442, 16.865], [9.346, 1.558, 15.978], [3.087, 7.861, 20.262], [0.606, 4.215, 20.56], [1.888, 2.696, 23.95], [0.848, 7.944, 24.797], [7.648, 9.666, 20.324], [9.091, 0.84, 19.968], [4.513, 3.36, 17.082], [0.553, 0.873, 20.61], [2.674, 2.686, 22.102], [9.886, 2.501, 18.841], [8.698, 7.494, 18.022], [0.789, 0.878, 13.87], [1.298, 4.608, 14.31], [5.094, 3.749, 14.634], [3.359, 1.08, 17.081], [1.799, 5.128, 10.515], [3.592, 1.522, 10.103], [0.016, 7.5, 16.016], [6.274, 4.849, 12.665], [6.635, 4.256, 19.289], [9.361, 9.716, 16.822], [1.629, 6.454, 18.178], [5.338, 10.126, 16.897], [2.477, 7.988, 16.337], [7.311, 8.721, 15.712], [7.291, 2.761, 16.673], [8.249, 6.671, 14.475]]}, "structure_after_r2SCAN": {"cell_angstrom": [10.5, 10.5, 30.0], "elements": "O O Si O Si Si Si O O O O Si O O O O O O O Si O Si O Si O Si Si O O Si O Si O O O O O Si O O Si O Si Si O O Si O O O O Si Si O O O Si O Si O O O O O O O O Si O Si Si O O O O O Hf O O Hf Hf Hf O O Hf O O O O O Hf O O Hf Hf Hf Hf O O O O O Hf O Hf O O O Hf O O O O O O O Hf Hf Hf Hf Hf O Hf Hf O O O O O O Hf O O Hf O O O Hf O O Hf O O O O O Ba Nd O Nd Ba O O O O Nd O O Nd O Ba Ba", "tags": "101011100100100101101010100100100100001110111010000001001110011101100010112121111111211222211212121111211221211222221111112121111111211112211111111111111111111111", "positions_angstrom": [[2.438, 2.927, 12.102], [4.858, 1.587, 7.67], [5.131, 7.037, 9.455], [4.294, 5.002, 6.748], [8.817, 10.284, 11.406], [3.489, 1.796, 11.684], [5.974, 8.037, 16.354], [9.667, 4.363, 6.153], [8.791, 8.791, 8.296], [9.125, 1.022, 12.389], [9.619, 6.216, 7.816], [8.195, 3.984, 6.773], [4.906, 6.094, 10.774], [8.882, 0.385, 5.201], [7.023, 5.058, 6.417], [10.168, 4.465, 10.034], [2.601, 3.229, 5.937], [3.099, 0.369, 12.388], [8.2, 2.962, 10.992], [2.325, 1.642, 6.038], [2.79, 8.89, 14.094], [7.65, 1.052, 6.047], [1.987, 8.614, 11.564], [9.894, 7.629, 8.552], [4.722, 8.863, 12.166], [5.708, 5.776, 7.005], [1.197, 8.036, 6.277], [9.873, 9.156, 11.945], [0.794, 8.129, 7.874], [0.125, 5.529, 6.722], [5.951, 8.334, 9.939], [8.999, 10.402, 8.302], [2.305, 1.253, 7.641], [6.766, 5.005, 16.078], [0.942, 1.291, 5.295], [7.701, 0.554, 7.599], [5.988, 5.991, 8.593], [3.509, 1.893, 8.547], [7.292, 9.768, 11.645], [6.808, 7.201, 12.144], [3.178, 9.23, 12.59], [0.524, 9.231, 5.424], [6.182, 8.605, 11.542], [5.789, 3.171, 13.132], [7.263, 2.523, 13.432], [8.339, 3.732, 8.37], [6.409, 5.756, 11.444], [3.242, 3.494, 8.557], [4.696, 9.592, 7.113], [5.389, 7.23, 6.343], [7.774, 2.646, 5.994], [4.857, 0.524, 6.412], [4.173, 8.086, 7.021], [7.622, 5.376, 10.456], [3.883, 7.493, 8.515], [3.593, 0.827, 5.428], [8.64, 4.144, 9.947], [5.024, 2.265, 12.012], [0.445, 7.938, 11.582], [1.544, 5.079, 7.382], [6.196, 0.616, 5.514], [9.757, 3.507, 13.217], [2.032, 1.876, 18.116], [10.392, 7.497, 10.085], [0.556, 6.672, 5.656], [9.124, 0.252, 9.878], [0.434, 6.664, 12.507], [10.387, 0.167, 5.781], [2.803, 8.039, 6.16], [2.924, 4.26, 7.152], [8.651, 2.604, 12.528], [10.269, 0.291, 7.392], [3.178, 0.27, 20.068], [8.704, 0.084, 21.815], [6.258, 3.802, 22.783], [7.654, 5.844, 20.099], [1.983, 5.548, 23.76], [5.199, 5.542, 21.341], [1.919, 1.925, 15.27], [1.727, 5.633, 20.013], [6.994, 5.522, 18.149], [1.932, 9.012, 19.84], [4.841, 7.01, 15.804], [8.662, 7.341, 21.823], [9.668, 0.3, 23.537], [5.244, 2.105, 21.158], [10.176, 9.003, 18.916], [6.256, 0.302, 22.79], [8.454, 2.05, 23.884], [3.313, 7.3, 23.721], [7.146, 5.554, 22.164], [5.324, 0.919, 18.586], [0.226, 3.825, 16.215], [1.983, 9.046, 23.763], [4.198, 7.288, 21.815], [7.147, 2.051, 22.165], [1.781, 1.928, 20.089], [8.452, 5.544, 23.88], [8.728, 4.318, 17.805], [7.865, -0.163, 18.04], [8.045, 1.869, 20.364], [1.053, -0.269, 16.438], [9.67, 3.8, 23.525], [2.737, 8.954, 18.034], [4.927, 3.001, 18.86], [3.309, 0.298, 23.711], [0.232, 2.042, 22.821], [6.264, 7.627, 17.959], [7.147, 9.052, 22.168], [8.622, 3.904, 21.75], [2.737, 5.481, 21.899], [8.452, 9.046, 23.89], [0.231, 5.547, 22.824], [0.23, 9.046, 22.833], [6.256, 7.302, 22.792], [0.943, 3.795, 24.597], [4.254, 3.832, 21.936], [4.201, 0.302, 21.833], [6.151, 9.599, 18.778], [9.089, 3.566, 19.688], [4.728, 4.724, 16.056], [10.194, 5.499, 19.451], [9.668, 7.3, 23.533], [9.278, 7.318, 19.856], [3.311, 3.802, 23.709], [0.743, 7.389, 20.542], [4.959, 5.045, 18.041], [2.83, 9.056, 21.906], [3.351, 3.69, 19.982], [2.897, 5.293, 15.348], [10.367, 5.533, 17.319], [5.293, 9.115, 20.979], [0.943, 0.3, 24.606], [0.424, 1.776, 16.77], [9.422, 0.946, 15.714], [3.175, 7.23, 20.071], [0.633, 3.533, 20.32], [1.982, 2.047, 23.758], [0.942, 7.294, 24.605], [7.723, 9.022, 20.127], [9.16, 0.211, 19.773], [4.56, 2.788, 16.897], [0.622, 0.306, 20.379], [2.81, 2.047, 21.934], [9.773, 1.875, 18.536], [8.78, 6.906, 17.842], [0.709, 0.163, 13.927], [1.549, 3.857, 14.302], [4.907, 3.409, 14.406], [3.409, 0.501, 16.914], [1.794, 5.062, 10.711], [3.516, 1.426, 10.066], [0.099, 6.97, 15.878], [6.2, 4.676, 12.577], [6.784, 3.588, 19.022], [9.39, 9.045, 16.716], [1.738, 5.914, 17.988], [5.367, 9.536, 16.69], [2.49, 7.488, 16.186], [7.375, 8.13, 15.534], [7.354, 2.109, 16.565], [8.452, 6.052, 14.318]]}, "notes_on_the_results": {"known_limit": "Where our DFT code holds a lanthanide's 4f shell in the core, it uses pslibrary's PAW files with an added f projector. That projector was set by agreement with VASP, so a repeat in VASP isn't wholly independent. "}, "run_times": ["melt and quench of 2 cells with the learned potential PET-MAD, 64 runs (162 atoms): 2,136 to 4,537 s each on 4 vCPUs (AMD EPYC, Intel Xeon).", "r²SCAN relaxation in our DFT code, 128 runs (162 atoms): 134 to 1,223 s each on 16 vCPUs (AMD EPYC, Intel Xeon).", "HSE06 single point in our DFT code, 4 runs (162 atoms): 414 to 756 s each on 16 vCPUs (AMD EPYC, Intel Xeon)."]}